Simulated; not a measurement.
{"series": "A film of polar (Pca2₁) HfO₂ (001), 6 cation planes thick, at the polar bulk's lattice, between two like electrodes", "what_changes": "both electrodes", "about": "These values are gathered from the members' own records, and the series may have further members that aren't given here. A pair of members is compared in the methods that have both. The methods disagree on it if two put it in opposite orders, each by more than any stated margin, and it's otherwise too close to tell if one is within that margin. Signs are counted likewise. A percentage is null where the mean size is within the margin. Agreement between methods doesn't show that they're right.", "quantities": [{"quantity": "the upward polarisation in the film's middle, as a share of the bulk's at the same strain, after relaxing from the upward state", "methods_and_checks": ["Each is a shorted, periodic stack at 0 K, relaxed in r²SCAN+rVV10 in VASP from one domain, with interfaces that the learned potential PET-MAD proposed. The other methods are single points on that structure. The electrodes are strained onto the film, by amounts and in cells that can differ between members. An alloy is one ordered arrangement. A stack with an electrode of pure Fe, Co or Ni has collinear spin, and any other has no spin, even if it's magnetic. The barriers' changes on switching also miss our mark. Eight are a mean of 0.7 eV (130%) from measured ones, which is worse than guessing no change. SrRuO₃'s screening length on BaTiO₃ is 2.1 and 3.4 times two measured ones. An electrode twice as thick moved two stacks' changes by 0.05 eV (14 and 10%). Faces of nearly the same energy can have very different barriers, and the search can miss a lower one. Between HfO₂, Hf₀.₅Zr₀.₅O₂ and ZrO₂ on one electrode, beyond the usual shift between those films, 30% of the barriers differed by over 0.25 eV (14% of their mean), and the worst by 2.5 eV, which can reverse the change on switching. So such a difference may come from the face that was found, and not from the film or electrode."], "members": [{"member": "Mo(110)", "note": "Its cell has 79 Å², with an electrode strained by up to 2%. It has doubts on its thinness.", "r²SCAN+rVV10": 1.06}, {"member": "Ti-ended TiN(111)", "note": "Its cell has 79 Å², with an electrode strained by up to 1%. It has doubts on its thinness.", "r²SCAN+rVV10": 1.01}, {"member": "W(110)", "note": "Its cell has 79 Å², with an electrode strained by up to 2%. It has doubts on its thinness.", "r²SCAN+rVV10": 1.07}]}]}